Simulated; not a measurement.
{"formula": "K2TiF6", "space_group": "P-3m1", "property": "electronic permittivity and Born charges", "method": {"name": "HSE06 perturbation theory, with the ions held, on the structure from r²SCAN", "program": "dft", "known_error": "In our tests of HSE06 on 19 crystals without moments, the electronic permittivity was typically 2% from the measured one, and at worst 35% too low."}, "notes": ["The indices and the reflectance, at normal incidence, hold well below the gap and above the vibrations, and the polarisability is by Clausius and Mossotti's relation. A single permittivity is a mean over directions, and the single index and the reflectance follow from the mean electronic permittivity. The principal indices are listed lowest first, and the birefringence is their spread.", "Tensors have x along a and y in the plane of a and b, and a Born tensor is that of the atom at its site's listed position, with a row for each direction of the field.", "The structure's stability wasn't tested in HSE06.", "The remaining notes are on the crystal's structure and ground state.", "The gap of a halide in r²SCAN is typically 25 to 35% too narrow, by our tests."], "values": {"electronic_permittivity": 2.17, "refractive_index": 1.47, "principal_refractive_indices": [1.462, 1.477, 1.477], "birefringence": 0.016, "reflectance_below_the_gap": 0.036, "electronic_polarisability_Å3_per_formula_unit": 8.66, "electronic_permittivity_tensor": [[2.18, 0, 0], [0, 2.18, 0], [0, 0, 2.14]], "born_charges_e": [{"site": "K", "mean": 1.24, "tensor": [[1.26, 0, 0], [0, 1.26, 0], [0, 0, 1.21]]}, {"site": "Ti", "mean": 4.25, "tensor": [[4.3, 0, 0], [0, 4.3, 0], [0, 0, 4.14]]}, {"site": "F", "mean": -1.12, "tensor": [[-1.33, 0.33, 0.47], [0.33, -0.94, -0.27], [0.47, -0.27, -1.09]]}]}, "measured": ["The measured refractive index is 1.456, for light polarised along c, on a powder (Swanson et al., NBS Circular 539, 1957).", "The measured refractive index is 1.476, for light polarised in the basal plane, on a powder (Swanson et al., NBS Circular 539, 1957).", "An index that is measured with visible or near-infrared light lies above its long-wavelength limit, and the more so the nearer the light is to the gap.", "Measured: refractive index 1.475 (at 589 nm)."], "structure": {"cell": {"a": 5.7, "c": 4.603}, "sites": [["K", "2d", "1/3", "2/3", 0.2998], ["Ti", "1a", 0, 0, 0], ["F", "6i", 0.1576, 0.8424, 0.7735]], "relaxed_in": "r²SCAN", "starting_structure": "a measured one from the Crystallography Open Database"}, "ground_state": {"method": "r²SCAN", "program": "dft", "energy_above_hull_meV_per_atom": 0, "magnetic_order": "none"}, "run_times": {"this_property": ["HSE06 single point (9 atoms, 36 k-points): 7 s on 16 vCPUs (AMD EPYC).", "HSE06 DFPT permittivity and Born charges with their ground state (9 atoms, 36 k-points, further k-points of its own for the field's response): 24 s on 16 vCPUs (AMD EPYC).", "Together these used 8.3 vCPU-minutes."]}}